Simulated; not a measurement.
{"formula": "TaSi2", "space_group": "P6_422", "property": "relaxed structure and ground state", "method": {"name": "MS2", "program": "VASP 6.6.1", "in_general": "The crystal is relaxed with density functional theory in VASP, a plane-wave PAW code, using MS2, a meta-GGA functional, with spin. DFT starts from a learned potential's guess (PET-MAD or PET-OMat) where that lies near the starting structure, and from the starting structure too where the guess goes far. A few collinear magnetic orders are tried wherever a moment survives, and the relaxation keeps the starting symmetry unless such an order lowers it. All this is at 0 K, for perfectly ordered crystals, without zero-point energy, spin–orbit coupling, a Hubbard U or long-range dispersion forces. VASP gives the energies, forces and stresses, and our own optimiser moves the atoms and the cell, with the stress corrected for the finite cutoff. In our tests, runs on one structure settled in states up to 0.17 eV per atom apart, and volumes were up to 8% too small."}, "structure": {"cell": {"a": 4.764, "c": 6.543}, "sites": [["Ta", "3c", 0.5, 0, 0], ["Si", "6i", 0.1588, 0.3176, 0]], "relaxed_in": "MS2", "starting_structure": "a measured one from the Crystallography Open Database", "before_relaxation": {"space_group": "P6_422", "cell": {"a": 4.784, "c": 6.57}, "sites": [["Ta", "3c", 0.5, 0, 0], ["Si", "6i", 0.159, 0.318, 0]]}}, "values": {"volume_Å3_per_atom": 14.29, "density_g_per_cm3": 9.18, "formation_energy_eV_per_atom": -0.358, "band_gap_eV": 0.0, "magnetic_order": "none"}, "measured": ["Measured at an unlisted temperature: a = 4.784 Å and c = 6.570 Å (Materials Research Society Symposia Proceedings 646 N4.3.1, 2001; COD 1532207). The relaxed volume is 1.2% smaller. In the measured cell, the relaxed fractional coordinates put every atom within 0.01 Å of its measured place."], "notes_on_the_results": {"notes": ["Relaxed TaSi₂: space group P6_422, 9 atoms in the primitive cell, 14.29 Å³ per atom, 9.18 g/cm³", "Neighbours: Ta has 10 Si (4 at 2.60, 4 at 2.72 and 2 at 2.82 Å) and 4 Ta at 3.23 Å. Si has 5 Si (2 at 2.54, 1 at 2.62 and 2 at 2.82 Å) and 5 Ta (2 at 2.60, 2 at 2.72 and 1 at 2.82 Å).", "Formation energy: −0.358 eV per atom, from bcc Ta (space group Im-3m) and Si (space group Fd-3m).", "Magnetism: no moments. No lower state came from starting with parallel spins.", "Band gap (MS2): none, so it is a metal. The density of states at the Fermi level, averaged over about 0.1 eV, is 0.34 per eV per atom."]}, "run_times": {"this_calculation": ["VASP, MS2 single point, 4 runs (9 atoms): from 48 s (48 k-points, spin-polarised, light settings) to 2.0 min (245 k-points, spin-polarised, light settings) on 4 vCPUs, summing to 5.5 min.", "The learned potential PET-OMat, finite-difference Hessian to precondition DFT's relaxation, 2 runs (9 atoms): 12 to 13 s each on 4 vCPUs (AMD EPYC).", "VASP, MS2 relaxation (9 atoms, 245 k-points, 4 steps): 6.5 min on 4 vCPUs (AMD EPYC).", "VASP, MS2 relaxation (9 atoms, 486 k-points, 3 steps): 2.0 min on 16 vCPUs (AMD EPYC).", "VASP, MS2 single point with band energies (9 atoms, 384 k-points, bands at 100 k-points): 3.6 min on 4 vCPUs (Intel Xeon).", "Together these used 96 vCPU-minutes."]}}